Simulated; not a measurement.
{"formula": "Ba2SrWO6", "space_group": "C2/m", "property": "point defect", "of": {"defect": "interstitial H"}, "method": {"name": "r²SCAN supercell at one k-point, searched from several starting structures in PBEsol, corrected for its size, and set against HSE06's band edges", "program": "VASP 6.6.1, with our DFT code for the band edges and the permittivity, and pydefect 0.10.1 for the correction"}, "notes": ["Charges from +1 to −1 were calculated, in a supercell of 60 atoms whose images lie 10.4 Å apart. There, at one mean-value k-point, away from Γ, VASP relaxed twelve defect structures with PBEsol, and then, with r²SCAN, the best at each charge that the defect held. A relaxation stops, often at its first step in the second functional, once it is predicted to gain under 4 meV more in the first or 8 meV in the second, and that gain is counted. One that runs out of steps may have up to 50 meV left. The size correction (after Kumagai and Oba) uses a static permittivity of 19 to 31 by axis.", "The remaining notes are on the crystal's structure and ground state.", "In a wide-gap oxide of Ti, V, Nb, Ta, Mo or W, the gap in r²SCAN is typically 0 to 15% below the measured edge of absorption, by our tests."], "caution": "Some of these results are doubtful; see the notes after them.", "structure": {"cell": {"a": 10.444, "b": 6.036, "c": 6.138, "beta": 125.03}, "sites": [["Ba", "4i", 0.2477, 0, 0.7409], ["Sr", "2a", 0, 0, 0], ["W", "2d", 0, 0.5, 0.5], ["O", "4i", 0.2815, 0, 0.2089], ["O", "8j", 0.0404, 0.2749, 0.3233]], "relaxed_in": "r²SCAN", "starting_structure": "a calculated one from the Materials Project"}, "values": {"host_band_gap_eV": 4.3, "stable_charges": [1, 0, -1], "transition_levels": [{"charges": "+1/0", "above_valence_band_eV": 3.79, "below_conduction_band_eV": 0.51, "kind": "electron localised at the defect"}, {"charges": "0/-1", "above_valence_band_eV": null, "below_conduction_band_eV": null}], "formation_energy_with_fermi_level_at_valence_band_top_eV": {"+1": -2.0, "0": 1.79, "-1": 6.03}, "formation_energy_with_fermi_level_in_mid_gap_eV": 0.15, "growth_for_these_energies": {"favours_the_defect": "most", "chemical_potentials_from_elements_at_0_K_eV": {"H": -0.71}, "in_equilibrium_with": ["H₂ gas at 1000 K and 1 bar"]}, "unpaired_electrons": {"+1": 0, "0": 1, "-1": 0}, "capture_of_a_carrier": {"charge_before": 0, "captures": "hole", "zero_phonon_line_eV": 3.79, "relaxation_energy_eV": 0.96, "mean_phonon_energy_meV": 79, "huang_rhys_factor": null, "classical_barrier_to_nonradiative_capture_eV": 2.07, "emission_peak_if_radiative_eV": 2.83, "emission_width_at_300_K_eV": 0.68}}, "ground_state": {"method": "r²SCAN", "program": "our DFT code", "energy_above_hull_meV_per_atom": 0, "magnetic_order": "none"}, "notes_on_the_results": {"notes": ["Aligned by the mean electrostatic potential, HSE06's valence-band top lies 0.72 eV below r²SCAN's, and its conduction-band bottom 0.35 eV above r²SCAN's, whose gap is 3.23 eV with the supercell's settings. These values leave out spin–orbit coupling, which narrows the ground state's gap by 0.02 eV. Unless it is said below, a deep level stays put while those edges move, so its depth changes by that edge's shift.", "At the level (+1/0) the electron is localised on a single W (one with 6 O neighbours). Its energy is taken from the orbital that it fills, in the distorted cell with that orbital empty, since r²SCAN would spread it out, and moves with the conduction-band bottom from r²SCAN to HSE06. The level (0/−1) isn't settled, since if the localised electron comes out too deep, it comes out too near the conduction band. The crossing (+1/−1) doesn't depend on that, and lies 4.01 eV above the valence-band top.", "At a charge of +1, it has 1 O at 0.97 Å. At a charge of −1, it has 2 Ba at 2.33 Å, 1 Sr at 2.32 Å and 4 O at 2.40 to 2.64 Å. At a charge of 0 the defect has the localised electron. 74% of its orbital is on one W, with 19% in all on three O nearby. The W's 6 bonds to O, of 1.84 to 2.20 Å, lengthen by between 0.01 and 0.09 Å.", "At a charge of 0 the defect can capture a hole from the valence-band top, which frees 3.79 eV. The atoms then move, by 3.6 amu^½ Å in mass-weighted distance, and give 0.96 eV to phonons, so the emission peaks at 2.83 eV. Of that relaxation, 0.39 eV is the correction for the cell's size, mostly for the ions' polarisation beyond it. The motion and its forces are only those within the cell. By the forces that set off that motion, the phonons' mean energy is 79 meV, and so the Huang–Rhys factor is 12. That makes the band 0.65 eV wide at half its height in the cold, and 0.68 eV at 300 K. The two states' parabolas cross 2.1 eV up, which is the classical barrier to capture without light. Any error in HSE06's gap passes into these energies. Stiff modes rule the phonons' mean energy, and far softer ones the atoms' motion, so that Huang–Rhys factor can't be trusted. The hole is taken from its band's edge, though by this method it first traps itself in this crystal, by 0.81 eV, which would lower the zero-phonon line by as much. In our tests in GaN, this method's emission peaks were 0.15 to 0.9 eV too low.", "By this method an electron also traps itself in the perfect crystal, by 0.21 eV, so no more than the rest of its depth binds it to the defect.", "These numbers aren't settled, and are only for information. Counted from the valence-band top, the runs put the level (0/−1) at 4.24 eV.", "H₂ is taken as no richer than at 1000 K and 1 bar, and all else is at 0 K. Steam and hydrogen's other gaseous compounds are counted only as solids at 0 K, so in a crystal that hydrogen reduces easily the true formation energy is higher. With the Fermi level less than 2.00 eV above the valence-band top its energy is below zero, so it would form until it had pushed the Fermi level back.", "The charge 0 is stable by only 0.22 eV, which is within this method's error, so it may not be stable at all. Only its likeliest places were calculated, so a lower one may have been missed. Only the nearest neighbours are listed, so longer bonds may be left out. In such a compound of W, HSE06's gap may be too wide as well as too narrow, and the levels' depths err with it. The edges' error also passes into the formation energies of charged states, and of those with a shallow or localised carrier."], "on_the_method": {"known_error": "This sort of defect wasn't checked systematically, but donors' levels deeper than 0.1 eV were 0.4 eV from measured ones on average, and anion vacancies' 0.6 eV; formation energies were 0.5 eV off for Schottky and Frenkel pairs, nearly all in halides, and a like calculation of neutral oxygen vacancies was 0.8 eV off."}}, "run_times": {"this_property": ["Our DFT code, r²SCAN single point (10 atoms, 4×4×4 k-mesh): 9 s on 4 vCPUs (AMD EPYC).", "Our DFT code, HSE06 single point with band energies (10 atoms, 3×3×3 k-mesh, bands at 5 k-points): 32 s on 16 vCPUs (AMD EPYC).", "Our DFT code, r²SCAN single point with band energies (10 atoms, 5×5×5 k-mesh, bands at 4 k-points): 13 s on 4 vCPUs (AMD EPYC).", "Our DFT code, r²SCAN DFPT Γ-point phonons, permittivity and Born charges with their ground state (10 atoms, 4×4×4 k-mesh, further k-points of its own for the field's response): 24 s on 16 vCPUs (AMD EPYC).", "pydefect, finite-size charge corrections, 18 runs: 2 s each on 4 vCPUs (Intel Xeon), summing to 36 s.", "Its runs, timed or not, include those on the perfect crystal, and any on an element, but not those behind its hull of competing phases."]}}